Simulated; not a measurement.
{"formula": "Mg3Rh2Cu3", "space_group": "Pmmm", "property": "orbital make-up of the electronic states", "method": {"name": "r²SCAN, with Löwdin's projections of the states", "program": "our DFT code", "known_error": "In our tests on 61 crystals, our DFT code and VASP agreed within 0.05 eV on a centre and 1 point on a share nine times in ten, but another choice of orbitals often changes a share by 10 to 60% of itself, and typically moves a centre by 0.1 eV, or by 0.3 for an early metal's d and 0.7 for a metal's p."}, "notes": ["Our DFT code projects the states on free atoms' orbitals, made orthogonal by Löwdin's method, and our own script averages over energy, so counts and shares are approximate.", "A shell's centre is the mean energy of the middle 80% of its filled states, over all its element's atoms, and its marks are the means around their 10% and 90% points. Its count includes its share of the bonds, so a formally empty shell has one too.", "Energies are from the Fermi level, and states are counted down to −12 eV. A shell may have gaps between its marks, so its centre is a mean and needn't be a level. Weight in a distant band can pull a mark far out, and the centre too.", "Densities of states are of both spins, and are converged to about 5%, except beside narrow peaks and in dips. Those at the Fermi level are averaged over about 0.1 eV, so beside a steep edge they take in its tail."], "caution": "Some of these results are doubtful; see the notes after them.", "values": {"filled_shells": {"Rh 4d": {"electrons_per_atom": 8.9, "centre_eV": -2.3, "lower_mark_eV": -4.1, "upper_mark_eV": -1.1}, "Cu 3d": {"electrons_per_atom": 9.8, "centre_eV": -3.03, "lower_mark_eV": -4.0, "upper_mark_eV": -1.7}}, "states_at_the_fermi_level_per_eV_per_atom": 0.26, "mean_states_per_eV_per_atom_in_ranges_from_the_fermi_level": {"−1.5 to 0 eV": 0.63, "−0.3 to 0 eV": 0.25, "0 to 0.3 eV": 0.35, "0 to 1.5 eV": 0.35}, "shares_at_the_fermi_level_percent": {"Rh 4d": 36, "Cu 3d": 9, "the rest": 55}, "states_at_the_fermi_level_per_eV_per_atom_of_its_element": {"Rh 4d": 0.38, "Cu 3d": 0.066}}, "structure": {"cell": {"a": 4.109, "b": 4.214, "c": 6.466}, "sites": [["Mg", "1a", 0, 0, 0], ["Mg", "1c", 0, 0, 0.5], ["Mg", "1f", 0.5, 0.5, 0], ["Rh", "2s", 0.5, 0, 0.2552], ["Cu", "1h", 0.5, 0.5, 0.5], ["Cu", "2r", 0, 0.5, 0.2682]], "relaxed_in": "r²SCAN", "starting_structure": "a calculated one from the Alexandria database"}, "ground_state": {"method": "r²SCAN", "program": "our DFT code", "energy_above_hull_meV_per_atom": 59, "magnetic_order": "none"}, "notes_on_the_results": {"notes": ["Within 1.5 eV of the Fermi level the density of states, per eV and atom and averaged over about 0.1 eV, is highest (1.42) at −1.30 eV. Within 1.5 eV of the Fermi level it is lowest (0.25) at −0.15 eV.", "The rest of the states lies in shells that aren't named, such as most elements' outer s, or in no orbital, as between the atoms. At the Fermi level it is so large that the named shells are a poor description. Most metals' empty p shells aren't projected on, so their neighbours' counts and shares take in part of that weight."]}, "run_times": {"this_property": ["Our DFT code, r²SCAN single point with density of states (8 atoms, 486 k-points, 2,560-point k-mesh for the density of states): 17 s on 16 vCPUs (AMD EPYC)."]}}